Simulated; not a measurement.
{"formula": "Hf4VIr3", "space_group": "I4/mmm", "property": "magnetocrystalline anisotropy and orbital moments", "method": {"name": "r²SCAN with spin–orbit coupling, in the projected form, by second variation, summed by tetrahedra", "program": "dft", "known_error": "On 20 ferromagnetic metals in our tests, given their measured structures and orders, it had the measured easy direction for 16 and the anisotropy constant within a factor of two for 10, but another order can reverse its sign. r²SCAN has no unique form for spins that can tilt. On 60 random magnets with small cells, in the DFT code but with smearing, older PAW data and coarser k-meshes, the spin–orbit part in its multicollinear form, which we trust less, differed from the projected form's by a median of 21%, and had the other sign for 6. In the projected form, second variation came within 10% of self-consistent runs for 56 of the 58 of those that had both."}, "notes": ["With so heavy an element, second variation can be a third off a self-consistent result.", "The anisotropy is for 0 K, and includes the dipolar energy. We haven't tested the orbital moments against measurements.", "An element's sites are numbered as they come in the structure.", "The remaining notes are on the crystal's structure and ground state.", "r²SCAN can give a metal moments that are too large, or that the real one lacks, and can choose the wrong order."], "caution": "The crystal's structure or ground state is in some doubt; see the notes after the results.", "values": {"anisotropy_constant_MJ_per_m3": 0.6, "anisotropy_energy_meV_per_magnetic_atom": 0.52, "easy_axis": "c", "direction_is_clear_of_the_k_point_error": true, "spin_magnetisation_T": 0.07, "orbital_moments_μB": {"spins along c": {"Hf": -0.016, "V": -0.054, "Ir1": 0.008, "Ir2": 0.015}, "spins along a": {"Hf": -0.012, "V": -0.036, "Ir1": 0.001, "Ir2": 0.008}}}, "structure": {"cell": {"a": 4.649, "c": 12.805}, "sites": [["Hf", "8g", 0, 0.5, 0.1252], ["V", "2a", 0, 0, 0], ["Ir", "2b", 0, 0, 0.5], ["Ir", "4e", 0, 0, 0.248]], "relaxed_in": "r²SCAN", "starting_structure": "a calculated one from the Alexandria database"}, "ground_state": {"method": "r²SCAN", "program": "dft", "energy_above_hull_meV_per_atom": 62, "magnetic_order": "ferromagnetic", "kind_of_order_is_decided_in_this_method": false}, "notes_on_the_results": {"notes": ["Spin–orbit coupling is added to the collinear state by second variation. In r²SCAN the spin moments within atomic spheres are Hf −0.06, V 1.29, Ir2 −0.11 μB.", "The easy axis is c. Spins at right angles to it, along a, cost 0.52 meV per magnetic atom more, so K = 0.60 MJ/m³, to within about 0.09 from the k-points and how they are summed.", "In meV per magnetic atom, the energy along a less that along c is made of +0.44 from spin–orbit coupling in second variation with smearing, +0.08 from removing the smearing and +0.00 from the dipolar fields between the atoms (without a sample's shape). Half the change in each element's spin–orbit energy is Hf +0.54, V −0.01, Ir −0.10. That splits what two elements cause together equally between them, and would add up to the first part if second order were exact.", "Orbital moments are means over a site's atoms, projected on orthogonalised (Löwdin) atomic orbitals, in second variation, and positive where parallel to the atom's spin.", "The anisotropy field 2|K|/M would be 20.8 T and the hardness 11.98, but no field, magnetic hardness or energy product is given as a value where μ₀M is under 0.2 T.", "The dipolar part is summed over the spin density of the run without spin–orbit coupling. It leaves out each atom's field on itself, taking an atom to be all the points that lie nearest to it.", "In its projected form, r²SCAN sees the spin density only along the direction that is being tested, so a tilt of the spins away from that direction has no exchange field.", "The finest k-mesh has 2,048 points. The directions' energies are summed on it by tetrahedra, which have no smearing but converge more slowly with the k-mesh. The density, the spin and orbital moments and the elements' shares have a Gaussian smearing of 0.1 eV. The PAW data and the cutoff, of 627 eV, are the defaults of the DFT code.", "The remaining notes are on the crystal's structure and ground state.", "The magnetic order is undecided, since the lowest states are too close to rank with confidence."]}, "run_times": {"this_property": ["r²SCAN single point (8 atoms, 256 k-points, spin-polarised): 20 s on 4 vCPUs (Intel Xeon).", "NumPy and SciPy, dipolar sum over the spin density: 3 s on 4 vCPUs (Intel Xeon).", "r²SCAN single point with force-theorem magnetic anisotropy, continued from the converged state, 2 runs (8 atoms, 256 k-points, spin-polarised): 74 s and 3.4 min (2,048-point k-mesh for the non-self-consistent bands) on 4 vCPUs (Intel Xeon).", "Together these used 20 vCPU-minutes."]}}